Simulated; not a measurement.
{"formula": "FeZrBr6", "space_group": "C2/c", "property": "effective masses", "method": {"name": "r²SCAN+U+rVV10 without spin–orbit coupling or phonons, as the bare bands' conductivity masses, averaged over each edge's carriers at 300 K", "program": "The DFT code and BoltzTraP2 26.3.1"}, "notes": ["The layers lie in the ab plane.", "A carrier's mass is the harmonic mean over directions.", "The distance to the next band is the least at one k-point, among the states within 0.1 eV of the edge.", "The moments are held in their order, which a real crystal may have lost at 300 K. Another order, even of nearly the same energy, can halve or double a heavy mass.", "These masses can depend strongly on the U, and with the same U two codes differed by a quarter in one of our tests. Real carriers in such a crystal may hop as small polarons, which are left out.", "Coordinates of k are in the reciprocal axes of the conventional cell.", "The remaining notes are on the crystal's structure and ground state.", "The crystal's structure is within 0.1 Å of space group P-31c.", "In our tests on five chlorides and bromides, the gap in r²SCAN with a U was up to 1.5 eV too narrow.", "r²SCAN+U+rVV10 can choose the wrong magnetic order, or give one to a crystal that really has none.", "With a U, an order of the d orbitals can distort a crystal far more than it really does."], "caution": "Some of these results are doubtful; see the notes after them.", "structure": {"cell": {"a": 6.607, "b": 11.415, "c": 12.457, "beta": 90.21}, "sites": [["Fe", "4e", 0, 0.0002, 0.25], ["Zr", "4e", 0, 0.3365, 0.25], ["Br", "8f", 0.1508, 0.1673, 0.3712], ["Br", "8f", 0.1722, 0.4926, 0.3738], ["Br", "8f", 0.1728, 0.1597, 0.8711]], "relaxed_in": "r²SCAN+U+rVV10 (U = 2.5 eV on Fe)", "starting_structure": "a calculated one, made by putting other elements into a structure from the Materials Project or the Crystallography Open Database and relaxing it with the learned potential PET-OMat"}, "values": {"electron_mass_mₑ": 5.6, "electron_masses_by_direction_mₑ": {"along a": 3.5, "along b": 4.7, "along c": 26}, "electron_mass_within_layers_mₑ": 4.0, "electron_density_of_states_mass_mₑ": 12, "effective_density_of_conduction_states_at_300_K_per_cm3": 1e+21, "conduction_bottom_at": "Γ", "distance_to_the_next_conduction_band_of_its_spin_eV": 0.0, "hole_mass_mₑ": 9.6, "hole_masses_by_direction_mₑ": {"along a": 4.1, "along b": 28, "along c": 34}, "hole_mass_within_layers_mₑ": 7.1, "hole_density_of_states_mass_mₑ": 8.6, "effective_density_of_valence_states_at_300_K_per_cm3": 6.3e+20, "valence_top_at": "near k = (0.45, 0.02, −0.24)", "distance_to_the_next_valence_band_of_its_spin_eV": 0.23}, "ground_state": {"method": "r²SCAN+U+rVV10", "program": "dft", "energy_above_hull_meV_per_atom": 0, "magnetic_order": "antiferromagnetic"}, "notes_on_the_results": {"notes": ["HSE06 puts the conduction bottom at zone-boundary point k = (0, 1, 0), so the electrons' masses may differ from these.", "The remaining notes are on the crystal's structure and ground state.", "The crystal's relaxation began in space group P-31c with 16 atoms in the primitive cell, and didn't keep that symmetry."], "on_the_method": {"known_error": "We have no test on magnets or on bands as narrow as its electrons' and holes', whose masses depend strongly on the functional and the U, and whose real carriers often hop as small polarons."}}, "run_times": {"this_property": ["r²SCAN+U+rVV10 single point with band energies, 6 runs (16 atoms, 96 k-points, spin-polarised): from 37 s (bands at 1 k-point) to 4.6 min (bands at 320 k-points) on 16 vCPUs, summing to 13 min.", "BoltzTraP2, band interpolation and Boltzmann transport (16 atoms, 18 bands, 536 irreducible k-points): 7 s on 4 vCPUs (AMD EPYC).", "Together these used 3.4 vCPU-hours."]}}